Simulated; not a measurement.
{"formula": "Cu2GeTe3", "space_group": "Imm2", "property": "surface energy and work function", "of": {"face": "(0 1 0)", "termination": "CuTe, with GeTe at 2.14 Å beneath it as cut"}, "method": {"name": "r²SCAN+rVV10 on a slab", "program": "dft", "known_error": "In our r²SCAN tests, work functions were 0.2 eV too low on average and up to 0.7 (37 faces of 16 crystals), and five elements' mean surface energies within 21% of measurement; compounds' are untested."}, "notes": ["The surface stress is rough: in our test on one face of a metal, it went from 0.8 to 1.9 N/m with the mesh and the thickness.", "The cut breaks 8.0 Cu–Te (2.55 Å) bonds per nm², for the two new faces together.", "The slab is bare and stoichiometric. A learned potential (PET-OMat) chose its cut and starting positions, from which r²SCAN+rVV10 relaxed it. A reconstruction may have been missed, and no other thickness was tried.", "The values leave out spin–orbit coupling.", "The remaining notes are on the crystal's structure and ground state.", "r²SCAN+rVV10 puts Cu's and Ag's filled d levels too high, so such a compound's gap is typically 0.6 to 1.1 eV too narrow, and can close."], "structure": {"cell": {"a": 4.27, "b": 12.586, "c": 5.89}, "sites": [["Cu", "4d", 0, 0.3325, 0], ["Ge", "2a", 0, 0, 0.0246], ["Te", "2b", 0, 0.5, 0.2435], ["Te", "4d", 0, 0.173, 0.2672]], "relaxed_in": "r²SCAN+rVV10", "starting_structure": "a calculated one from the Materials Project", "slab": {"atoms": 12, "thickness_A": 12.6, "surface_cell": {"a": 4.27, "b": 5.89, "gamma": 90.0}}}, "values": {"surface_energy_J_per_m2": 0.47, "work_function_eV": 4.67, "tensile_surface_stress_averaged_over_directions_N_per_m": -0.1, "outer_atoms_move_out_from_slab_middle_A": {"Cu": -0.51, "Te": 0.09}}, "ground_state": {"method": "r²SCAN+rVV10", "program": "dft", "energy_above_hull_meV_per_atom": 15, "magnetic_order": "none"}, "run_times": {"this_property": ["The learned potential PET-OMat, first guess at the structure, which DFT may not use (6 atoms): 6 s on 4 vCPUs (AMD EPYC).", "The learned potential PET-OMat, screening and relaxations of candidate slabs, 3 runs (at most 112 atoms): from 21 s (1 face) to 4.9 min (14 faces) on 16 vCPUs, summing to 5.8 min.", "r²SCAN+rVV10 relaxation in a fixed cell, 4 runs (cell with vacuum): from 51 s (12 atoms, 63 k-points, 4 steps) to 7.1 min (30 atoms, 25 k-points, 5 steps) on 16 vCPUs, summing to 17 min.", "r²SCAN+rVV10 single point, 8 runs: from 40 s (6 atoms, 1,216 k-points) to 5.5 min (36 atoms, 52 k-points, cell with vacuum) on 16 vCPUs, summing to 17 min.", "Together these used 11 vCPU-hours.", "These runs were for 4 cuts of its faces together."]}}